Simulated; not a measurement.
{"formula": "Hf6Rh5Ir", "space_group": "Immm", "property": "Mössbauer parameters", "of": {"nucleus": "193Ir"}, "method": {"name": "r²SCAN", "program": "dft", "known_error": "These runs use's own PAW data, which differ from the ground state's."}, "notes": ["Spin–orbit coupling is left out, which can move the gradients at and beside Hf and Ir. In our tests it moved some heavy elements' by next to nothing, and Bi's in Bi₂Se₃ by over half."], "caution": "The crystal's structure or ground state is in some doubt; see the notes after the results.", "structure": {"cell": {"a": 4.581, "b": 6.52, "c": 13.891}, "sites": [["Hf", "4g", 0, 0.2536, 0], ["Hf", "8l", 0, 0.2474, 0.3344], ["Rh", "2b", 0, 0.5, 0.5], ["Rh", "4i", 0, 0, 0.1613], ["Rh", "4j", 0.5, 0, 0.3215], ["Ir", "2c", 0.5, 0.5, 0]], "relaxed_in": "r²SCAN", "starting_structure": "a calculated one from the Alexandria database"}, "values": {"sites": {"Ir": {"isomer_shift_mm_per_s": 2.41, "quadrupole_splitting_mm_per_s": -0.11}}}, "ground_state": {"method": "r²SCAN", "program": "dft", "energy_above_hull_meV_per_atom": 74, "magnetic_order": "none"}, "notes_on_the_results": {"notes": ["The parameters are for atoms at rest. Velocities are for the γ ray of 73 keV. The splitting has the sign of eQVzz, for the ground level's tabulated quadrupole moment Q of +751 mb (Stone, IAEA, INDC(NDS)-0833, 2021).", "At Ir, a coarser mesh of k-points changes the quadrupole splitting by 0.04 mm/s.", "So its gradient, in 10²¹ V/m², isn't given as a value: Vzz = −0.64 along b and η = 0.82.", "By Löwdin's projections in the DFT code, Ir's d orbitals hold 7.99 electrons, and dxy + dx²−y² − (dxz + dyz)/2 − dz² is +0.04, with z along the axis of Vzz. These counts move charge from anions to cations, so they compare only between sites with like neighbours, and to about 0.03 electron. A positive imbalance makes Vzz more positive, but uneven p orbitals, which aren't counted, often outweigh it.", "The isomer shift is against Ir metal, from the density at the nucleus by a straight line that is fitted to the measured shifts of 7 sites. So few sites make the known error itself unsure, and five of them are complex ions, which we calculated in salts of our own choice.", "The remaining notes are on the crystal's structure and ground state.", "The crystal's relaxation began in space group C2/m with 12 atoms in the primitive cell, and ended within 0.03 Å of the higher symmetry of space group Immm.", "Started from a learned potential's guess instead, DFT relaxes the crystal into another form, with space group C2/m and 17.24 Å³ per atom, which is 8 meV per atom lower, and which the energy above the hull doesn't count."]}, "run_times": {"this_property": ["r²SCAN single point with electric field gradients (12 atoms, 960 k-points): 94 s on 16 vCPUs (Intel Xeon).", "r²SCAN single point with electric field gradients on a coarser k-mesh as a check (12 atoms, 480 k-points): 3.4 min on 4 vCPUs (Intel Xeon).", "r²SCAN single point (12 atoms, 432 k-points): 32 s on 16 vCPUs (Intel Xeon).", "Together these used 47 vCPU-minutes."]}}